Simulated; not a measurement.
{"formula": "Mg(OH)2", "space_group": "P-3m1", "property": "the elastic constants, and the bulk, shear and Young's moduli", "method": {"name": "small strains, starting from the crystal as relaxed in AM05", "program": "VASP 6.6.1", "run_in": "AM05", "as_run": ["VASP strained the relaxed crystal, in AM05."], "by_quantity": ["bulk modulus: AM05, Hill's mean"], "in_general": "The cell is strained slightly along each independent direction, its atoms are relaxed, and the elastic constants are read from the stresses, in the ground state's own method and magnetic order. The moduli are Hill's means for a dense polycrystal at 0 K. They say how a perfect crystal gives at first, and nothing of when it yields or breaks. Our DFT code, VASP or ABINIT gives the forces and stresses, and our own scripts fit the constants to them. Outside our DFT code they also relax the atoms, and they correct VASP's stress for its cutoff."}, "notes": ["VASP strained the relaxed crystal, in AM05."], "caution": "Some of these results are doubtful; see the notes after them.", "values": {"bulk_modulus_in_GPa": 45, "shear_modulus_in_GPa": 36, "Young's_modulus_in_GPa": 85}, "structure": {"cell": {"a": 3.165, "c": 4.679}, "sites": [["Mg", "1a", 0, 0, 0], ["O", "2d", "1/3", "2/3", 0.2221], ["H", "2d", "1/3", "2/3", 0.4299]], "relaxed_in": "AM05", "starting_structure": "a measured one from the Crystallography Open Database"}, "notes_on_the_results": {"notes": ["Elastic constants in GPa (atoms relaxed under strains of about 1%, x along a and y in the plane of a and b): C₁₁ = 155, C₁₂ = 43.7, C₁₃ = 7.9, C₃₃ = 51.3, C₄₄ = 22.0, C₁₄ = 0.2.", "A polycrystal, by Hill's mean: bulk modulus 45.4 GPa, shear modulus 35.8 GPa, Young's modulus 85.1 GPa, Poisson's ratio 0.19. The crystal is so anisotropic that the mean is only a rough guide, since Reuss's and Voigt's bounds put the bulk modulus between 37.4 and 53.5 GPa."]}, "run_times": {"this_calculation": ["The learned potential PET-OMat, finite-difference Hessian to precondition DFT's relaxation, 5 runs (5 atoms): 9 to 10 s each on 4 vCPUs (AMD EPYC), summing to 47 s.", "VASP, AM05 relaxation in a fixed cell for the elastic constants, 5 runs (5 atoms, 450 k-points): from 12 s (1 step) to 48 s (3 steps) on 16 vCPUs, summing to 2.4 min.", "Together these used 42 vCPU-minutes."]}}